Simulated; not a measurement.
{"material": "amorphous Al₆₆Hf₂₄Y₁₀ oxide", "family": "amorphous high-κ oxides", "design": {"base": "Al", "second": "Hf", "second_percent": 24, "third": "Y", "third_percent": 10, "fourth": null, "fourth_percent": 0, "nitrogen": 0}, "nominal_atomic_percent": {"Al": 25.19, "Hf": 9.16, "O": 61.83, "Y": 3.82}, "method": "One cell of this glass, which learned potentials quenched from the melt and DFT then relaxed. One cell's values scatter about the glass's. Springs kept the hot anions from pairing. So fast a quench leaves more disorder than a real glass has, and the composition may really crystallise or unmix. VASP then calculated the cells in r²SCAN+rVV10 at one k-point, without spin. A cell counts as relaxed if no force is over 0.15 eV/Å. A learned potential proposes how the ions follow a strain or a field, and directions in which it slides are pinned. That can leave one cell's modulus a fifth too high. The moduli are Voigt's averages, an upper bound. Neighbours are counted within 1.32 times the cation's usual distance to its three nearest anions, and their means are over the cations. The mean bond length averages each kind of bond's median. The formation energy is from the elements' crystals and molecules, whose runs had their own cutoff and k-meshes, with no correction. The electrons' responses are plain r²SCAN's. The spectrum is of independent electrons on a finer mesh, with the empty bands raised by HSE06's shift. Tauc's line is fitted where α is 30,000 to 200,000 per cm, and no gap is given where it ends well below the cells' lowest transitions. The index is at 633 nm, from ε∞ in a finite field, with that spectrum's dispersion.", "check_against_measurements": {"summary": "Against measurements on dense films and bulk glasses of oxides and oxynitrides, this method's mean error, and its root-mean-square error in a change, were: density 1% low and 5% (45 cases); Young's modulus 18% low and 21% (29 cases); index 1% high and 3% (34 cases); dielectric constant κ 3% low and 37% (76 cases); Tauc gap 13% low and 23% (31 cases, and 1 with no value). Over amorphous materials of all sorts, they were 1% high and 2% for 50 bond lengths, and 1% high and 13% for 53 coordination numbers. No formation energy or thermal conductivity was compared.", "properties": {"density": {"bar": "met", "least_change_taken_as_resolved": "12%"}, "Young's modulus": {"bar": "missed, with an error in a change of 21% (23% among films), against a bar of 11% and 64% for predicting no change", "least_change_taken_as_resolved": "26%"}, "refractive index": {"bar": "missed, with an error in a change of 4.1% among films, against a bar of 3.5% and 19% for predicting no change", "least_change_taken_as_resolved": "7%"}, "dielectric constant κ": {"bar": "missed, with an error in a change of 37% (45% among films), against a bar of 15% and 90% for predicting no change", "least_change_taken_as_resolved": "57%"}, "Tauc gap": {"bar": "missed, with an error in a change of 23%, against a bar of 9% and 39% for predicting no change", "least_change_taken_as_resolved": "26%"}, "mean bond length": {"bar": "missed, with an error in a change of 2.7% among films, against a bar of 2% and 22% for predicting no change", "least_change_taken_as_resolved": "4%"}, "mean coordination number": {"bar": "missed, with an error in a change of 13% (15% among films), against a bar of 10% and 69% for predicting no change", "least_change_taken_as_resolved": "17%"}}}, "atoms_in_the_cell": {"Al": 26, "Hf": 9, "O": 63, "Y": 4}, "density_g_per_cm3": 5.161, "youngs_modulus_gpa": 153.573, "mean_coordination": 5.231, "mean_bond_length_angstrom": 1.953, "formation_energy_ev_per_atom": -3.408, "static_dielectric_constant": 11.707, "refractive_index": 1.819, "tauc_gap_ev": 5.961, "bulk_modulus_gpa": 114.883, "shear_modulus_gpa": 60.121, "electronic_dielectric_constant": 3.242, "hse06_gap_between_levels_at_gamma_ev": 5.519, "failures": [], "structure_from_the_learned_potential": {"cubic_cell_side_angstrom": 10.57, "positions_angstrom": {"Al": [[4.128, 2.745, 8.791], [9.345, 5.038, 9.329], [8.071, 5.002, 1.356], [8.969, 8.592, 3.352], [0.909, 8.202, 4.787], [3.322, 8.105, 3.583], [3.021, 5.542, 4.482], [2.161, 0.338, 9.399], [7.408, 9.626, 8.342], [5.125, 5.321, 6.534], [2.008, 4.549, 7.366], [10.23, 0.805, 4.192], [8.999, 6.106, 4.245], [5.719, 2.899, 2.003], [6.582, 2.468, 7.503], [2.889, 8.617, 6.826], [8.312, 3.417, 3.561], [0.348, 10.124, 7.185], [4.69, 10.449, 7.559], [9.428, 3.906, 6.5], [4.604, 1.075, 0.605], [4.95, 10.116, 2.901], [1.4, 2.048, 6.745], [2.248, 4.714, 10.364], [6.989, 0.992, 4.068], [8.511, 0.782, 6.604]], "Hf": [[7.487, 0.005, 0.805], [10.33, 2.448, 0.607], [6.257, 8.377, 5.504], [4.421, 2.42, 5.243], [0.889, 6.184, 2.062], [4.32, 8.486, 9.894], [1.342, 7.463, 9.528], [5.719, 5.128, 9.875], [8.976, 7.648, 0.512]], "O": [[0.609, 3.667, 6.667], [2.717, 2.982, 7.776], [5.845, 3.205, 8.906], [4.079, 2.107, 1.947], [7.865, 7.673, 4.378], [8.895, 3.399, 1.857], [7.916, 9.079, 9.954], [1.487, 5.036, 3.645], [9.74, 7.041, 2.888], [9.021, 5.217, 7.557], [3.175, 9.801, 2.922], [8.999, 1.034, 0.361], [5.643, 6.46, 5.304], [5.607, 9.615, 8.824], [7.763, 5.182, 3.221], [1.417, 3.857, 1.112], [4.905, 1.555, 7.157], [9.253, 4.385, 4.827], [1.545, 5.398, 8.828], [2.456, 2.001, 5.276], [4.578, 9.194, 6.299], [9.802, 6.83, 9.323], [6.576, 2.726, 3.55], [6.248, 1.712, 0.736], [0.615, 8.58, 8.089], [7.747, 4.984, 10.093], [5.095, 0.804, 4.299], [3.061, 10.089, 8.011], [7.386, 10.485, 5.437], [4.978, 9.952, 0.955], [2.462, 9.263, 10.381], [10.24, 9.581, 4.045], [3.152, 7.611, 8.397], [7.251, 0.793, 7.974], [2.218, 6.317, 0.535], [10.384, 1.032, 5.963], [0.389, 8.104, 0.703], [5.188, 8.493, 3.63], [9.804, 5.631, 0.893], [8.81, 9.291, 1.782], [0.658, 1.36, 2.866], [3.702, 6.438, 3.091], [7.232, 8.213, 7.24], [5.027, 6.896, 0.148], [1.028, 0.91, 8.098], [8.245, 2.59, 6.717], [3.272, 5.159, 6.268], [5.512, 5.872, 8.104], [3.721, 1.287, 9.713], [1.529, 7.919, 3.101], [6.766, 10.478, 2.714], [2.686, 7.488, 5.246], [10.116, 3.49, 9.578], [3.939, 3.959, 4.024], [9.16, 9.864, 7.411], [1.464, 9.436, 5.956], [1.243, 0.989, 0.248], [3.82, 4.109, 9.973], [10.256, 7.024, 5.388], [8.706, 1.656, 3.989], [5.745, 3.669, 6.26], [7.431, 6.821, 1.366], [6.045, 4.5, 1.421]], "Y": [[9.294, 7.449, 7.291], [1.275, 9.901, 1.765], [5.865, 6.36, 2.834], [2.205, 2.947, 2.985]]}}, "structure_relaxed_by_dft": {"cubic_cell_side_angstrom": 10.571, "positions_angstrom": {"Al": [[4.131, 2.748, 8.788], [9.353, 5.037, 9.34], [8.078, 5.0, 1.353], [8.972, 8.596, 3.36], [0.918, 8.2, 4.794], [3.326, 8.109, 3.584], [3.021, 5.546, 4.479], [2.169, 0.333, 9.401], [7.411, 9.623, 8.34], [5.122, 5.328, 6.538], [2.009, 4.547, 7.359], [10.229, 0.809, 4.191], [9.009, 6.104, 4.245], [5.72, 2.894, 2.003], [6.579, 2.473, 7.507], [2.896, 8.622, 6.833], [8.31, 3.419, 3.567], [0.343, 10.128, 7.186], [4.704, 10.449, 7.566], [9.431, 3.908, 6.508], [4.601, 1.075, 0.598], [4.952, 10.12, 2.901], [1.402, 2.041, 6.738], [2.243, 4.718, 10.362], [6.987, 0.988, 4.065], [8.504, 0.787, 6.599]], "Hf": [[7.478, 10.562, 0.795], [10.332, 2.442, 0.609], [6.257, 8.372, 5.501], [4.413, 2.419, 5.257], [0.892, 6.191, 2.054], [4.318, 8.485, 9.894], [1.341, 7.468, 9.532], [5.712, 5.128, 9.88], [8.975, 7.651, 0.516]], "O": [[0.61, 3.659, 6.667], [2.734, 2.985, 7.752], [5.849, 3.206, 8.918], [4.077, 2.108, 1.943], [7.874, 7.67, 4.388], [8.906, 3.396, 1.861], [7.929, 9.079, 9.946], [1.483, 5.044, 3.649], [9.742, 7.048, 2.886], [9.033, 5.222, 7.564], [3.179, 9.797, 2.91], [8.994, 1.03, 0.369], [5.641, 6.456, 5.297], [5.615, 9.605, 8.832], [7.774, 5.182, 3.216], [1.41, 3.867, 1.111], [4.899, 1.558, 7.161], [9.252, 4.383, 4.833], [1.539, 5.395, 8.823], [2.448, 1.992, 5.264], [4.588, 9.199, 6.301], [9.809, 6.829, 9.33], [6.581, 2.724, 3.546], [6.25, 1.706, 0.74], [0.602, 8.59, 8.095], [7.747, 4.983, 10.091], [5.094, 0.808, 4.298], [3.078, 10.078, 8.024], [7.389, 10.473, 5.427], [4.978, 9.948, 0.946], [2.453, 9.259, 10.381], [10.25, 9.587, 4.042], [3.147, 7.609, 8.396], [7.23, 0.788, 7.961], [2.219, 6.32, 0.527], [10.38, 1.03, 5.963], [0.393, 8.092, 0.721], [5.188, 8.497, 3.636], [9.802, 5.632, 0.886], [8.799, 9.292, 1.787], [0.638, 1.375, 2.851], [3.695, 6.443, 3.085], [7.232, 8.215, 7.237], [5.011, 6.894, 0.167], [1.047, 0.907, 8.094], [8.246, 2.595, 6.727], [3.272, 5.166, 6.264], [5.51, 5.884, 8.109], [3.721, 1.289, 9.708], [1.532, 7.921, 3.108], [6.762, 10.475, 2.709], [2.692, 7.496, 5.25], [10.115, 3.481, 9.575], [3.938, 3.963, 4.033], [9.153, 9.877, 7.414], [1.462, 9.438, 5.964], [1.247, 0.988, 0.245], [3.815, 4.113, 9.967], [10.265, 7.02, 5.389], [8.704, 1.658, 4.001], [5.737, 3.674, 6.271], [7.427, 6.815, 1.358], [6.045, 4.495, 1.416]], "Y": [[9.296, 7.453, 7.298], [1.265, 9.897, 1.766], [5.86, 6.352, 2.821], [2.209, 2.948, 2.983]]}}, "run_times": ["melt and quench on the learned potential PET-MAD-S 1.6 (with VASP's single points, to correct its pressure), 6 runs (97 to 102 atoms): 5,085 to 11,370 s each on 4 vCPUs (AMD EPYC).", "r²SCAN+rVV10 relaxation in VASP, 6 runs (97 to 102 atoms): 248 to 479 s each on 16 vCPUs (AMD EPYC, Intel Xeon).", "r²SCAN response to a field in VASP, 4 runs (97 to 102 atoms): 673 to 2,495 s each on 16 vCPUs (AMD EPYC, Intel Xeon).", "r²SCAN+rVV10 force constants in VASP, 4 runs (97 to 102 atoms): 524 to 740 s each on 16 vCPUs (AMD EPYC, Intel Xeon).", "r²SCAN+rVV10 elastic constants in VASP, 6 runs (97 to 102 atoms): 664 to 1,415 s each on 16 vCPUs (AMD EPYC, Intel Xeon).", "HSE06 levels in VASP, 4 runs (97 to 102 atoms): 156 to 208 s each on 16 vCPUs (AMD EPYC, Intel Xeon).", "r²SCAN optical spectrum in VASP, 4 runs (97 to 102 atoms): 366 to 591 s each on 16 vCPUs (AMD EPYC, Intel Xeon)."]}